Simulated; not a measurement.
{"what": "The least recoil energy that knocks HfF off a surface, as in sputtering and in the ion step of plasma atomic layer etching", "surface": "a rearranged form of amorphous HfO₂ with F", "kick": "It's given to the group HfF, led by its Hf, with ligands that it shared with its neighbours, along the outward normal. All its atoms get the same velocity, whereas a real collision usually hits one. Of a recoil of the Hf alone, only 90% would be the motion of the group as a whole, so its threshold could be quite different.", "series": "Other records change the material, its ending, the modifier, its coverage, the kicked atoms or the angle.", "method": "Born–Oppenheimer molecular dynamics in plane-wave PAW DFT, with r²SCAN in VASP, a cutoff of 400 eV and no dipole correction. It has Γ alone, Gaussian smearing of 0.08 eV, whose free energy it follows, and the PAW files F, H, Hf_pv and O.", "search": "The kicked atoms are given one common velocity, and the rest start still, at 0 K. Velocity Verlet moves them on VASP's forces, with no thermostat and a time step that keeps each move under about 0.1 Å. As bonds stretch, the electrons are solved again from spin-polarised starts, and a lower state is taken. A trial near the threshold then goes back to about where that state became the lower. The energy that it still gains is added to the outward motion of the kicked atoms and their ligands. A trial ends once the leading atom has turned back, or has come clear, with whatever it carries, by 2.5 Å more than the covalent radii's sum and at least 4 Å, or by 0.8 Å less once it's over the whole slab and pulled by under 0.2 eV/Å. One that does neither in 1.6 ps or 700 steps, or that nears the slab's next image, counts as not leaving. One that is clear counts as leaving if it has energy to spare. That is its kinetic energy along the normal, less the binding that remains and the numerical drift of the total energy, of which a hot molecule, or one with atoms that weren't kicked, is charged only its rise's share. The binding comes from the slab and the fragment calculated apart, each neutral and as it stands. Kicks are tried until one that takes it off and one that doesn't lie within 6%. That assumes that a stronger kick never does less, which can fail where the atom runs into others or can take them with it. Where that seemed likely, a weaker kick was tried too.", "limits": "This is one site and one direction, and counts only the first flight. What leaves is taken to be neutral, and the electrons stay in their lowest state that was found. Their total spin is free to change, which a real flight may be too quick for, and would then cost more. There are no vibrations, which would spread the threshold, and no spin–orbit coupling, which would lower it for a heavy open-shell atom. It isn't the ion energy at which sputtering begins, since an ion passes on only part of its energy, and that has to be turned outwards.", "check_against_measurements": "Three thresholds in r²SCAN were checked against electron-beam damage. A threshold's largest part is the energy to free an atom, which was checked by 24 elements' cohesive energies, without zero-point or spin–orbit terms. In r²SCAN those are a mean of 0.36 eV (6%) off, and the differences between elements 0.51 eV (25%), of which 94% have the right sign. The three thresholds meet the marks that were set beforehand, and those differences miss theirs, of 20%. Neither check has a surface of this sort, so it's unchecked.", "slab": "Hf₂₈F₈H₆O₅₅, over 119 Å². The slab was cut from a glass that the learned potential PET-MAD-S 1.6 quenched from the melt, and that r²SCAN+rVV10 relaxed to zero stress. Its lower part is held, and carries three split water molecules. That potential placed the water, and annealed the slab, and r²SCAN+rVV10 then chose among several forms. The top's F atoms took the places of the hydroxyls from four split water molecules. This is one patch of 1.2 nm² of one glass, whose sites differ from each other and from other patches'. All that, and any count in its name, describes the surface as it was first made. A further search with nothing added, on learned potentials and then in DFT, found a rearranged form, which is the start here. Its energy against the first, in eV a cell, is -0.29 in r²SCAN+rVV10, -0.28 in RPBE and -0.23 in rev-vdW-DF2. Back bonds broken: 5 Hf–F and 4 Hf–O. New ones: 3 Hf–O and 4 Hf–F. A real surface needn't have this form. Its lattice is r²SCAN+rVV10's, from our DFT code. Its free atoms were relaxed in r²SCAN in VASP, to a largest force of 0.04 eV/Å.", "threshold_in_r²SCAN": {"eV": 25.2, "between_eV": [25.13, 26.12], "found": "where the spare energy vanishes, by interpolation", "the_Hf_leaves_just_above_it_as": "HfF₃O", "note": "After a kick of 25.13 eV, HfF₃O comes clear, but too slowly along the normal to get away. It then still has 1.4 eV of sideways motion, and wasn't followed further, so it might bounce off, and a kick under this threshold remove it in the end."}, "the_kicked_atoms": {"about": "In r²SCAN, before the kick. Bonds are judged by distance, up to 1.25 times the covalent radii's sum, but none is counted between a compound's cations, and only one for an H on a non-metal. Bader's charges scatter by about 0.1 e between like atoms.", "kicked_mass_Da": 197.5, "depth_of_the_Hf_under_the_highest_atom_Å": 3.49, "bonds_to_the_rest_Å": {"Hf–O": [2.0, 2.04, 2.17, 2.19], "Hf–F": [2.2, 2.3], "F–Hf": [2.11]}, "bonds_within_the_group_Å": {"Hf–F": [2.08]}, "in_the_way": "Going straight, a kicked Hf would pass 2.93 Å from Hf 63. They're 3.33 Å apart at rest, and their covalent radii sum to 3.50. So it probably has to squeeze past, and the threshold may not be a measure of its bonds alone.", "Bader_charges_e": {"the_kicked_Hf": 2.69, "the_whole_group": 1.96, "mean_of_the_atoms_that_hold_it": {"F": -0.73, "Hf": 2.71, "O": -1.3}}, "the_slab's_gap_on_these_k_points_eV": 4.32}, "frozen_removal_energy": {"about": "The energy to take the kicked atoms far away with every atom frozen, theirs and the slab's, as single points on the r²SCAN structure. The slab and the free atoms are each neutral, and each the lowest that a few starting spins led to. The other methods start from r²SCAN's electronic states, and only rVV10 has long-range dispersion. Nothing relaxes, so it's more than a desorption energy.", "eV": {"r²SCAN": 21.75, "r²SCAN+rVV10": 22.13, "PBEsol": 21.36, "RPBE": 18.91, "HSE06": 21.65}, "the_methods": "agree that it costs energy", "spread_eV": 3.22, "spread_%_of_r²SCAN's": 14.8, "moments_in_r²SCAN_μB": {"free HfF": 1, "the slab that is left": 3.0}}, "trials_in_r²SCAN": [{"kick_eV": 24.36, "outcome": "the Hf turned back", "after_fs": 488, "steps_calculated": 219, "highest_rise_of_the_group's_centre_Å": 7.2, "drift_of_the_total_energy_%_of_the_kick": 5.3}, {"kick_eV": 25.13, "outcome": "HfF₃O comes clear, but would fall back", "after_fs": 424, "steps_calculated": 194, "highest_rise_of_the_group's_centre_Å": 8.18, "binding_that_remains_eV": 0.74, "spare_eV": -0.18, "gained_by_changes_of_spin_state_eV": 0.02, "drift_of_the_total_energy_%_of_the_kick": 4.0}, {"kick_eV": 26.12, "outcome": "HfF₃O leaves", "after_fs": 301, "steps_calculated": 145, "highest_rise_of_the_group's_centre_Å": 7.64, "kinetic_energy_along_the_normal_eV": 3.19, "binding_that_remains_eV": 1.18, "spare_eV": 1.56, "gained_by_changes_of_spin_state_eV": 0.03, "drift_of_the_total_energy_%_of_the_kick": 2.9}, {"kick_eV": 28.01, "outcome": "HfF₃O leaves", "after_fs": 280, "steps_calculated": 144, "highest_rise_of_the_group's_centre_Å": 7.85, "binding_that_remains_eV": 1.44, "spare_eV": 3.04, "gained_by_changes_of_spin_state_eV": 0.03, "drift_of_the_total_energy_%_of_the_kick": 3.1}, {"kick_eV": 30.76, "outcome": "HfF₃O leaves", "after_fs": 250, "steps_calculated": 139, "highest_rise_of_the_group's_centre_Å": 7.81, "kinetic_energy_along_the_normal_eV": 7.26, "binding_that_remains_eV": 1.97, "spare_eV": 4.76, "gained_by_changes_of_spin_state_eV": 0.03, "drift_of_the_total_energy_%_of_the_kick": 2.8}], "the_slowest_flight_that_left": {"about": "In r²SCAN, after the kick of 26.12 eV. The rise, the kinetic energy and the pull are along the normal, for the centre of mass of the kicked atoms with any ligands that hung on them, less any that have broken away. Their moment is that within the PAW spheres, which hold only part of it.", "columns": ["fs", "rise_Å", "kinetic_energy_eV", "the_cell's_potential_energy_eV", "pull_back_eV_per_Å", "moment_μB"], "rows": [[10.21, 0.51, 23.97, 2.02, 7.24, 0.0], [21.59, 1.03, 19.62, 5.0, 8.56, 0.0], [33.96, 1.54, 15.49, 6.9, 7.33, 0.0], [47.51, 2.04, 12.86, 7.4, 2.2, 0.0], [60.82, 2.51, 11.39, 9.16, 6.27, 0.0], [77.79, 3.02, 7.78, 9.28, 5.83, 0.0], [97.76, 3.54, 6.37, 10.21, 0.85, 0.0], [117.91, 4.04, 6.16, 11.84, 0.45, 0.0], [138.57, 4.53, 5.79, 12.39, 0.78, 0.0], [159.58, 5.03, 5.56, 13.53, 0.24, 0.0], [180.8, 5.51, 4.93, 14.87, 2.37, 0.0], [204.5, 6.0, 3.85, 16.49, 1.4, 0.0], [231.98, 6.53, 3.64, 16.21, 2.83, 0.0], [260.64, 7.01, 2.43, 16.15, -0.12, 0.0], [292.29, 7.5, 2.3, 17.01, 1.41, 0.01]], "hardest_pull_eV_per_Å": 8.63, "at_a_rise_of_Å": 0.95, "as_HfF₃O_comes_clear": {"angle_from_the_normal_deg": 17, "kinetic_energy_of_its_sideways_motion_eV": 0.31, "kinetic_energy_of_its_rotation_and_vibration_eV": 1.76, "kinetic_energy_of_the_slab_eV": 4.72, "largest_move_of_an_atom_of_the_slab_Å": 2.49}}, "tests_of_the_method": {"The frozen removal energy in r²SCAN on a shifted 2×2 mesh": {"eV": 21.76, "difference_eV": 0.0, "difference_%": 0.0}}, "structure": {"about": "In Å, with atoms counted from 0.", "cell": [[11.045, 0.0, 0.0], [-0.301, 10.819, 0.0], [0.0, 0.0, 27.0]], "symbols": ["O", "O", "O", "Hf", "Hf", "O", "O", "O", "Hf", "O", "Hf", "Hf", "O", "O", "O", "O", "O", "Hf", "O", "Hf", "Hf", "O", "O", "O", "O", "O", "O", "Hf", "O", "O", "Hf", "O", "Hf", "Hf", "O", "Hf", "O", "O", "O", "Hf", "O", "H", "H", "O", "H", "H", "O", "H", "H", "O", "Hf", "O", "O", "O", "O", "O", "Hf", "Hf", "O", "O", "Hf", "O", "O", "Hf", "O", "O", "O", "O", "Hf", "O", "Hf", "O", "Hf", "O", "O", "O", "O", "Hf", "Hf", "Hf", "Hf", "O", "O", "O", "Hf", "O", "O", "Hf", "O", "F", "F", "F", "F", "F", "F", "F", "F"], "positions": [[4.261, 1.958, 4.916], [9.528, 8.735, 4.066], [10.165, 4.413, 4.75], [1.026, 4.792, 4.981], [-0.088, 9.996, 4.558], [4.146, 7.474, 2.655], [6.901, 8.256, 4.61], [1.971, 3.436, 3.627], [3.057, 7.979, 4.209], [5.046, 4.194, 6.951], [2.333, 1.742, 4.914], [5.618, 2.347, 6.356], [9.872, 0.572, 5.287], [7.57, 2.533, 5.751], [1.544, 9.102, 3.87], [0.983, 5.385, 6.872], [2.018, 6.307, 4.3], [8.725, 8.243, 5.782], [9.403, 6.454, 6.39], [8.717, 4.309, 6.109], [5.617, 9.168, 6.042], [10.53, 9.066, 6.431], [4.279, 2.08, 8.061], [5.564, 0.263, 6.567], [1.72, 0.124, 5.932], [3.958, 7.954, 6.117], [6.887, 7.56, 6.973], [8.797, 1.012, 6.78], [7.66, 9.826, 6.836], [9.74, 2.813, 7.216], [-0.152, 6.857, 7.828], [7.726, 4.499, 7.956], [0.732, 10.249, 7.7], [0.517, 3.438, 7.92], [1.548, 3.061, 6.13], [6.206, 5.764, 7.69], [1.466, 8.172, 7.661], [6.846, 1.814, 8.203], [5.192, 9.052, 8.168], [3.387, 7.977, 8.179], [6.962, 5.309, 5.578], [6.879, 6.044, 4.958], [6.892, 8.544, 3.691], [1.034, 0.885, 3.479], [0.503, 1.544, 3.021], [2.618, 3.776, 3.006], [4.565, 9.685, 4.312], [4.377, 10.627, 4.22], [3.936, 6.808, 2.0], [4.203, 6.122, 8.364], [4.117, 3.97, 8.887], [9.34, 8.107, 8.722], [10.046, 0.166, 8.223], [10.321, 5.041, 8.634], [5.953, 4.482, 9.737], [2.828, 10.212, 8.556], [5.167, 0.314, 8.62], [7.329, 8.74, 8.744], [1.03, 1.487, 8.36], [3.914, 2.91, 10.747], [7.561, 3.059, 9.532], [0.014, 3.142, 10.22], [0.304, 6.939, 9.972], [4.168, 5.135, 13.059], [6.681, 6.936, 9.401], [0.474, 9.853, 9.813], [4.488, 0.225, 10.586], [6.652, 10.527, 9.459], [10.85, 1.036, 10.013], [8.386, 4.327, 10.929], [10.236, 5.162, 10.618], [8.921, 1.67, 10.139], [2.337, 10.256, 10.636], [2.143, 4.015, 9.125], [6.62, 1.96, 10.96], [7.881, 8.942, 10.768], [2.853, 8.084, 10.148], [9.881, 8.529, 10.697], [7.097, 5.898, 11.015], [7.922, 0.174, 11.118], [4.931, 1.677, 11.947], [1.68, 1.256, 11.065], [9.631, 10.535, 11.385], [0.765, 5.079, 11.804], [1.922, 3.43, 11.099], [8.991, 6.693, 11.238], [3.169, 5.389, 11.235], [1.869, 6.945, 11.468], [5.827, 5.974, 12.466], [2.175, 9.085, 12.245], [5.255, 3.341, 13.138], [3.746, 0.671, 13.103], [6.595, 0.204, 12.667], [0.066, 7.921, 12.258], [2.703, 3.533, 13.038], [2.841, 6.756, 13.292], [4.176, 5.231, 14.954]], "held_atoms": [0, 1, 2, 3, 4, 5, 6, 7, 8, 9, 10, 11, 12, 13, 14, 15, 16, 17, 18, 19, 20, 21, 22, 23, 24, 25, 26, 27, 28, 29, 30, 31, 32, 33, 34, 35, 36, 37, 38, 39, 40, 41, 42, 43, 44, 45, 46, 47, 48], "kicked_atoms": [87, 95], "direction_of_the_kick": [0, 0, 1], "moves_of_over_0.2_Å_by_the_end_of_the_trial_at_26.12_eV": {"O 52": [-0.15, -0.01, 0.14], "Hf 57": [-0.16, -0.16, 0.09], "O 59": [-0.12, 0.11, 0.7], "O 61": [-0.22, 0.01, -0.35], "O 62": [-0.23, -0.02, 0.0], "Hf 63": [0.79, 0.13, 1.66], "O 64": [-0.06, -0.11, 0.27], "O 66": [0.04, 0.32, -0.06], "Hf 72": [0.04, 0.09, -0.19], "O 74": [-0.07, 0.18, 0.27], "O 76": [0.18, 0.44, 0.08], "Hf 77": [-0.14, -0.15, -0.13], "Hf 78": [-0.06, -0.07, 0.33], "Hf 80": [0.03, -0.05, 0.29], "O 83": [-0.02, -0.26, -0.09], "Hf 84": [-0.09, -0.13, -0.19], "O 85": [0.0, -0.01, 0.31], "O 86": [-0.29, 0.28, 7.6], "Hf 87": [-0.21, 0.14, 7.66], "O 88": [0.32, -0.25, 0.65], "F 89": [-0.04, 0.01, 7.07], "F 90": [-0.04, 0.07, 0.71], "F 91": [-0.26, -0.48, -0.55], "F 93": [0.54, -0.36, 5.25], "F 94": [0.46, 1.76, 1.7], "F 95": [-1.35, -0.98, 7.4], "F 96": [1.23, -0.59, 1.5]}}, "run_times": ["r²SCAN relaxation in VASP (97 atoms): 1,120 s on 16 vCPUs (Intel Xeon).", "single point in VASP (r²SCAN), 8 runs (92 to 97 atoms): 115 to 2,266 s each on 16 vCPUs (AMD EPYC, Intel Xeon).", "single points of a free atom or molecule in VASP, in several spin states (r²SCAN), 5 runs (2 to 5 atoms): 114 to 558 s each on 16 vCPUs (AMD EPYC, Intel Xeon).", "a leg of a r²SCAN trajectory in VASP, 25 runs (97 atoms): 1,595 to 6,073 s each on 16 vCPUs (AMD EPYC, Intel Xeon).", "single points in VASP (r²SCAN, r²SCAN+rVV10, PBEsol, RPBE), 2 runs (95 to 97 atoms): 378 to 1,267 s each on 16 vCPUs (AMD EPYC, Intel Xeon).", "single points of a free atom or molecule in VASP, in several spin states (r²SCAN, r²SCAN+rVV10, PBEsol, RPBE) (2 atoms): 206 s on 16 vCPUs (AMD EPYC).", "r²SCAN single point in VASP, with Bader's charges by critic2 (97 atoms): 179 s on 16 vCPUs (AMD EPYC).", "single points in VASP (r²SCAN, HSE06), 2 runs (95 to 97 atoms): 987 to 4,354 s each on 16 vCPUs (AMD EPYC, Intel Xeon).", "single points of a free atom or molecule in VASP, in several spin states (r²SCAN, HSE06) (2 atoms): 167 s on 16 vCPUs (AMD EPYC)."]}